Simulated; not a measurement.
{"capacitor": "A film of polar (Pca2₁) Hf₀.₅Zr₀.₅O₂ (001), 8 cation planes thick, at the polar bulk's lattice, between Ti-ended TiN(111) electrodes, with Ta in place of the metal of the electrode's first plane at the top face", "model": "It's a periodic stack at 0 K, which starts as one domain with abrupt, coherent interfaces, though the search may move their outermost anions. One slab of the electrode joins the film's top to the next image's bottom, which shorts the capacitor. The cell's area is 79.2 Å², each plane has 6 of the film's cations, and the electrodes are strained onto it. The alloy is one ordered arrangement, with the same composition in every layer, so its gap can differ from a random alloy's. Unless a change is named, the film starts stoichiometric, with each face ending in half of a plane of O, one for each outermost cation. Polarisation is counted from the cubic fluorite's, with every O kept between its two planes of cations.", "method": "Plane-wave PAW DFT in VASP 6.6.1 at 520 eV, with 2 irreducible k-points, Gaussian smearing of 0.15 eV and no spin. For each face the learned potential PET-MAD proposed structures, from a basin-hopping search of the registry and the outermost atoms' places, at one orientation of the electrode. Where it found several low ones, they were ranked by three DFT steps each, in a film of 6 cation planes whose middle was held as in the bulk. The whole stack's atoms and its third cell vector were then relaxed in r²SCAN+rVV10, with PET-MAD proposing the steps. Every other method is a single point on that structure. A barrier is the distance from the Fermi level to the film's band edge, extrapolated to its outermost cations along the straight line of the electrostatic potential at its middle's atoms, whose slope is the field. In a polar (001) fluorite that line is fitted with a tail from each face, which falls to 31% a plane, so its field is the one that the middle would have without the faces' distortions. r²SCAN+rVV10's edges are those of a crystal that repeats the film's middle, on a Γ-centred mesh and without spin–orbit coupling. Each other method's edges are those, moved by its difference from r²SCAN+rVV10 in the bulk. r²SCAN+rVV10, PBEsol, LDA and RPBE, whose gaps are too small, are each self-consistent in the whole stack, as is TASK, whose gap is wider. The values with HSE06's edges keep r²SCAN+rVV10's potential and Fermi level in the stack. The polarisation is the Berry phase of the crystal that repeats the middle, and the displacement field adds the electrons' response to the film's field, by PBEsol's optical permittivity. A layer's offset is null where it lacks a fifth or more of the bulk's anions. A contact is a pair within 1.2 times the sum of its covalent radii, and isn't a bond where anions lie between two metals.", "known_errors": "These ideal interfaces miss our marks against measured ones, which are rough, oxidised and full of defects. Our 52 barriers with HSE06's edges are a mean of 0.6 eV (28%) off, counting three that we couldn't calculate as wholly wrong, and their changes between electrodes 0.47 eV (94%), with 71% of signs right. In GaN the Fermi level always came out too near the valence band, by up to 1.2 eV. In our own tests, HSE06 in the whole stack differed from its edges alone by a mean of 0.15 eV, and by up to 0.7 (25%). An electrode twice as thick moved two stacks' barriers by up to 0.07 eV (3%), and Quantum ESPRESSO matched VASP's PBEsol barriers to a mean of 0.01 eV (under 1%). The barriers' changes on switching also miss our mark. Eight are a mean of 0.7 eV (130%) from measured ones, which is worse than guessing no change. SrRuO₃'s screening length on BaTiO₃ is 2.1 and 3.4 times two measured ones. An electrode twice as thick moved two stacks' changes by 0.05 eV (14 and 10%). The four built-in voltages that we checked against measurements were a mean of 1.3 V (about 190%) off, and two had the wrong sign. These energies have no measured values to be checked against. Faces of nearly the same energy can have very different barriers, and the search can miss a lower one. Between HfO₂, Hf₀.₅Zr₀.₅O₂ and ZrO₂ on one electrode, beyond the usual shift between those films, 30% of the barriers differed by over 0.25 eV (14% of their mean), and the worst by 2.5 eV, which can reverse the change on switching. So such a difference may come from the face that was found, and not from the film or electrode.", "numerical_checks": {"polarised_upwards": "The relaxation took 6 DFT points, and left a largest force of 0.028 eV/Å. With the faces' tails fitted, r²SCAN+rVV10's voltage across the film, as the top's barrier less the bottom's, is 0.37 V, where a plain line gives 0.29. A single point with spin ended with moments of up to 0.27 µB, on Ti, and an energy 0.044 eV a cell lower. A finer k-mesh moves PBEsol's barriers by up to 0.005 eV (0.1% of its gap), and the voltage across the film from 0.331 to 0.331 V (by 0%). Spin moves r²SCAN+rVV10's barriers by up to 0.037 eV (0.8% of its gap), and the voltage across the film from 0.375 to 0.405 V (by 8%).", "polarised_downwards": "The relaxation took 14 DFT points, and left a largest force of 0.026 eV/Å. With the faces' tails fitted, r²SCAN+rVV10's voltage across the film, as the top's barrier less the bottom's, is 0.59 V, where a plain line gives 0.42. A single point with spin ended with moments of up to 0.29 µB, on Ti, and an energy 0.061 eV a cell lower. A finer k-mesh moves PBEsol's barriers by up to 0.004 eV (0.1% of its gap), and the voltage across the film from 0.505 to 0.501 V (by 1%). Spin moves r²SCAN+rVV10's barriers by up to 0.008 eV (0.2% of its gap), and the voltage across the film from 0.588 to 0.593 V (by 1%)."}, "the_film's_bulk": {"lattice": "stress-free", "atoms_in_its_cell": 12, "that_cell's_r²SCAN+rVV10_edges_A": [5.245, 5.035, 5.057], "angles_deg": [90.0, 90.0, 90.0], "gaps_eV": {"r²SCAN+rVV10": 4.59, "PBEsol": 4.03, "LDA": 3.97, "RPBE": 4.14, "TASK": 5.33, "HSE06": 5.75}, "the_polar_phase's_r²SCAN+rVV10_polarisation_across_the_film_uC_per_cm2": 54.7, "its_PBEsol_optical_permittivity": 5.22}, "the_electrodes": {"crystal": "rock-salt TiN", "face": "Ti-ended TiN(111)", "r²SCAN+rVV10_bulk_a_b_c_A": [4.222, 4.222, 4.222], "principal_strains_to_fit_the_film_percent": [1.4, 1.2], "atomic_planes": 7, "atoms_in_its_first_plane": {"Ti": 10}}, "on_switching": {"about": "Each polarity has its own lowest interfaces, so these include any change in their bonding or registry, which a real electrode may not follow. The effective screening length is ε₀ times the barrier's change over the displacement field's, and is negative where that bonding outweighs the imperfect screening.", "the_bottom_electrode": {"electron_barrier_with_the_polarisation_pointing_away_less_towards_it_eV": {"r²SCAN+rVV10": 0.56, "PBEsol": 0.46, "LDA": 0.44, "RPBE": 0.5, "TASK": 0.69, "the_methods_agree_in_sign": "yes", "PBEsol_on_a_finer_k-mesh": 0.47, "r²SCAN+rVV10_with_spin": 0.53}, "r²SCAN+rVV10_effective_screening_length_A": 0.047}, "the_top_electrode": {"electron_barrier_with_the_polarisation_pointing_away_less_towards_it_eV": {"r²SCAN+rVV10": -0.35, "PBEsol": -0.29, "LDA": -0.28, "RPBE": -0.31, "TASK": -0.41, "the_methods_agree_in_sign": "yes", "PBEsol_on_a_finer_k-mesh": -0.3, "r²SCAN+rVV10_with_spin": -0.35}, "r²SCAN+rVV10_effective_screening_length_A": -0.029}, "built-in_voltage_as_the_top's_electron_barrier_less_the_bottom's_interpolated_to_no_displacement_field_V": {"r²SCAN+rVV10": 0.49, "PBEsol": 0.43, "LDA": 0.42, "RPBE": 0.45, "TASK": 0.59, "the_methods_agree_in_sign": "yes"}, "mean_of_the_two_electron_barriers_upwards_less_downwards_eV": {"r²SCAN+rVV10": 0.46, "PBEsol": 0.37, "LDA": 0.36, "RPBE": 0.4, "TASK": 0.55, "the_methods_agree_in_sign": "yes"}, "energy_polarised_upwards_less_downwards_J_per_m2": {"r²SCAN+rVV10": -0.29, "PBEsol": -0.19, "LDA": -0.1, "RPBE": -0.34, "the_methods_agree_in_sign": "yes", "PBEsol_on_a_finer_k-mesh": -0.19, "r²SCAN+rVV10_with_spin": -0.29}, "r²SCAN+rVV10_voltage_on_the_top_electrode_that_would_make_both_equally_stable_to_first_order_V": 0.28}, "what_the_change_does": {"about": "These are against the same capacitor with no change. The changed face was searched afresh, so they include any change in its reconstruction or registry, which can outweigh a small change's own effect.", "without_the_change": "It stays polar, with 90% of the bulk's polarisation across its middle, though at a face it became distorted.", "polarised_upwards": {"outcome": "It stays polar, with 106% of the bulk's polarisation across its middle.", "shift_of_the_top's_electron_barrier_eV": {"r²SCAN+rVV10": 0.94, "PBEsol": 0.79, "LDA": 0.77, "RPBE": 0.85, "TASK": 1.12, "the_methods_agree_in_sign": "yes"}}, "polarised_downwards": {"outcome": "It stays polar, with 89% of the bulk's polarisation across its middle, though at a face it became distorted.", "shift_of_the_top's_electron_barrier_eV": {"r²SCAN+rVV10": 0.05, "PBEsol": 0.04, "LDA": 0.03, "RPBE": 0.04, "TASK": 0.07, "the_methods_agree_in_sign": "too close to tell"}}}, "polarised_upwards": {"outcome": "It stays polar, with 106% of the bulk's polarisation across its middle.", "between_the_outermost_cation_planes_A": 17.58, "barriers_at_the_bottom_and_top_eV": {"HSE06's edges on r²SCAN+rVV10's line-up": {"for_electrons": [1.38, 1.75], "for_holes": [4.4, 4.02]}, "r²SCAN+rVV10": {"for_electrons": [0.95, 1.33], "for_holes": [3.66, 3.29]}, "PBEsol": {"for_electrons": [0.78, 1.11], "for_holes": [3.27, 2.94]}, "LDA": {"for_electrons": [0.74, 1.07], "for_holes": [3.25, 2.92]}, "RPBE": {"for_electrons": [0.82, 1.17], "for_holes": [3.34, 2.99]}, "TASK": {"for_electrons": [1.19, 1.62], "for_holes": [4.15, 3.72]}, "PBEsol_on_a_finer_k-mesh": {"for_electrons": [0.78, 1.11], "for_holes": [3.27, 2.94]}, "r²SCAN+rVV10_with_spin": {"for_electrons": [0.92, 1.32], "for_holes": [3.7, 3.29]}}, "upward_field_in_the_film_MV_per_cm": {"r²SCAN+rVV10": 2.1, "PBEsol": 1.9, "LDA": 1.9, "RPBE": 2.0, "TASK": 2.5}, "r²SCAN+rVV10_in_the_middle": {"upward_polarisation_of_its_structure_at_no_field_uC_per_cm2": 57.9, "upward_displacement_field_uC_per_cm2": 58.9, "strain_across_the_film_percent": -0.2}, "r²SCAN+rVV10_cation_planes_from_the_bottom": {"height_A": [0.0, 2.49, 5.02, 7.55, 10.07, 12.6, 15.12, 17.58], "cations'_offset_above_their_layer's_anions_A": [null, 0.29, 0.3, 0.3, 0.31, 0.31, 0.31, null], "that_offset_in_the_bulk_A": [0.29, 0.29, 0.29, 0.29, 0.29, 0.29, 0.29, 0.29], "states_at_the_Fermi_level_per_eV_and_cation": [0.19, 0.0098, 0.0012, 0.0001, 8.6e-05, 0.00085, 0.01, 0.17], "cations'_mean_Bader_charge_e": [2.22, 2.67, 2.67, 2.67, 2.67, 2.67, 2.66, 2.13]}, "r²SCAN+rVV10_interfaces": {"bottom": {"outermost_cations_to_the_electrode's_first_plane_A": 2.79, "that_plane's_buckling_A": 0.17, "outermost_non-metals'_heights_beyond_those_cations_A": {"O": [1.41, 1.46, 1.53, 1.55, 1.68, 1.69]}, "contacts_from_the_film_to_the_electrode": [{"pair": "O–Ti", "per_nm2": 22.7, "shortest_and_mean_A": [2.07, 2.15]}, {"pair": "Zr–Ti", "per_nm2": 13.9, "shortest_and_mean_A": [2.92, 3.48]}, {"pair": "Hf–Ti", "per_nm2": 12.6, "shortest_and_mean_A": [2.95, 3.42]}], "Bader_charge_of_the_electrode's_nearer_half_e_per_nm2": 5.85, "outermost_non-metals'_mean_Bader_charges_e": {"O": -1.4}, "search": "PET-MAD relaxed 192 structures, and DFT tried 4. In J/m² over the chosen one they had 0.05, 0.00, 0.08, 0.08 in r²SCAN+rVV10, roughly, and -0.01, 0.00, 0.02, 0.09 on PET-MAD."}, "top": {"outermost_cations_to_the_electrode's_first_plane_A": 2.59, "that_plane's_buckling_A": 0.41, "outermost_non-metals'_heights_beyond_those_cations_A": {"O": [0.35, 0.36, 0.38, 0.48, 1.19, 1.4]}, "contacts_from_the_film_to_the_electrode": [{"pair": "O–Ta", "per_nm2": 12.6, "shortest_and_mean_A": [2.08, 2.17]}, {"pair": "Hf–Ta", "per_nm2": 15.1, "shortest_and_mean_A": [2.87, 3.38]}, {"pair": "Zr–Ta", "per_nm2": 12.6, "shortest_and_mean_A": [2.9, 3.23]}], "Bader_charge_of_the_electrode's_nearer_half_e_per_nm2": 2.03, "outermost_non-metals'_mean_Bader_charges_e": {"O": -1.33}, "search": "PET-MAD relaxed 192 structures, and DFT tried 4. In J/m² over the chosen one they had 0.38, 0.20, 0.25, 0.00 in r²SCAN+rVV10, roughly, and -0.17, -0.16, -0.13, 0.00 on PET-MAD."}}, "r²SCAN+rVV10_structure": {"formula": "O96Hf24Zr24Ta10N30Ti30", "cell_A": [[5.245, 0.0, 0.0], [0.005, 15.105, 0.0], [-1.28, 5.801, 30.203]], "only_these_atoms_are_printed": "those from 0.7 Å inside the outermost cations' planes to 3.7 Å outside", "atoms_x_y_z_A": "Ti 3.40 11.98 -2.88; Ti 0.80 10.46 -2.86; Ti 0.71 13.49 -2.84; Ti 3.30 14.99 -2.80; Ti 0.76 4.45 -2.80; Ti 3.41 2.85 -2.79; Ti 0.69 1.41 -2.77; Ti 3.34 8.97 -2.75; Ti 3.36 5.91 -2.73; Ti 0.77 7.44 -2.71; O 1.70 12.00 -1.69; O 4.32 10.54 -1.68; O 4.24 1.26 -1.55; O 1.44 14.92 -1.53; O 4.12 13.52 -1.46; O 1.45 9.04 -1.41; Hf 5.11 15.00 -0.06; Zr 2.56 2.45 -0.03; Zr 2.53 7.53 -0.02; Hf 5.18 4.94 -0.01; Hf 5.21 9.90 0.05; Zr 2.59 12.55 0.07; O 3.47 5.89 0.66; Hf 0.18 2.56 17.54; Zr 2.84 4.61 17.54; Hf 0.14 12.44 17.58; Hf 0.33 7.67 17.60; Zr 2.83 9.85 17.61; Zr 2.77 0.08 17.62; O 2.22 2.27 17.93; O 4.78 10.50 17.94; O 2.00 11.67 17.96; O 4.65 0.79 18.06; O 0.29 5.91 18.77; O 3.17 13.56 18.98; Ta 2.12 2.59 19.99; Ta 4.71 4.16 20.02; Ta 2.11 11.75 20.04; Ta 4.73 10.24 20.04; Ta 4.74 1.13 20.15; Ta 2.03 5.69 20.19; Ta 2.05 8.72 20.21; Ta 4.67 7.18 20.28; Ta 4.71 13.25 20.37; Ta 2.13 14.72 20.40"}}, "polarised_downwards": {"outcome": "It stays polar, with 89% of the bulk's polarisation across its middle, though at a face it became distorted.", "between_the_outermost_cation_planes_A": 17.45, "barriers_at_the_bottom_and_top_eV": {"HSE06's edges on r²SCAN+rVV10's line-up": {"for_electrons": [0.81, 1.4], "for_holes": [4.92, 4.34]}, "r²SCAN+rVV10": {"for_electrons": [0.39, 0.98], "for_holes": [4.19, 3.6]}, "PBEsol": {"for_electrons": [0.32, 0.82], "for_holes": [3.69, 3.19]}, "LDA": {"for_electrons": [0.3, 0.79], "for_holes": [3.66, 3.17]}, "RPBE": {"for_electrons": [0.33, 0.86], "for_holes": [3.8, 3.27]}, "TASK": {"for_electrons": [0.5, 1.22], "for_holes": [4.81, 4.09]}, "PBEsol_on_a_finer_k-mesh": {"for_electrons": [0.32, 0.82], "for_holes": [3.69, 3.19]}, "r²SCAN+rVV10_with_spin": {"for_electrons": [0.38, 0.97], "for_holes": [4.2, 3.6]}}, "upward_field_in_the_film_MV_per_cm": {"r²SCAN+rVV10": 3.4, "PBEsol": 2.9, "LDA": 2.8, "RPBE": 3.0, "TASK": 4.1}, "r²SCAN+rVV10_in_the_middle": {"upward_polarisation_of_its_structure_at_no_field_uC_per_cm2": -48.8, "upward_displacement_field_uC_per_cm2": -47.2, "strain_across_the_film_percent": 0.2}, "r²SCAN+rVV10_cation_planes_from_the_bottom": {"height_A": [0.0, 2.31, 4.82, 7.35, 9.89, 12.42, 14.96, 17.45], "cations'_offset_above_their_layer's_anions_A": [null, -0.17, -0.26, -0.26, -0.26, -0.26, -0.24, null], "that_offset_in_the_bulk_A": [-0.29, -0.29, -0.29, -0.29, -0.29, -0.29, -0.29, -0.29], "states_at_the_Fermi_level_per_eV_and_cation": [0.32, 0.061, 0.015, 0.0012, 0.00024, 0.00088, 0.012, 0.15], "nearest_phase_of_each_pair_of_neighbouring_layers": ["distorted", "polar downwards", "polar downwards", "polar downwards", "polar downwards", "polar downwards", "polar downwards"], "cations'_mean_Bader_charge_e": [1.95, 2.54, 2.64, 2.67, 2.67, 2.67, 2.66, 2.3]}, "r²SCAN+rVV10_interfaces": {"bottom": {"outermost_cations_to_the_electrode's_first_plane_A": 2.63, "that_plane's_buckling_A": 0.24, "outermost_non-metals'_heights_beyond_those_cations_A": {"O": [1.24, 1.27, 1.28, 1.29, 1.45, 1.55]}, "contacts_from_the_film_to_the_electrode": [{"pair": "O–Ti", "per_nm2": 22.7, "shortest_and_mean_A": [2.08, 2.18]}, {"pair": "Hf–Ti", "per_nm2": 11.4, "shortest_and_mean_A": [2.87, 3.19]}, {"pair": "Zr–Ti", "per_nm2": 12.6, "shortest_and_mean_A": [2.91, 3.3]}], "the_film_is_reconstructed_here": "Its atoms under the outermost cations lie up to 0.9 Å from the bulk's sites.", "Bader_charge_of_the_electrode's_nearer_half_e_per_nm2": 5.5, "outermost_non-metals'_mean_Bader_charges_e": {"O": -1.41}, "search": "PET-MAD relaxed 192 structures, and DFT tried 4. In J/m² over the chosen one they had 0.00, 0.08, 0.08, 0.11 in r²SCAN+rVV10, roughly, and 0.00, 0.01, 0.04, 0.08 on PET-MAD."}, "top": {"outermost_cations_to_the_electrode's_first_plane_A": 2.83, "that_plane's_buckling_A": 0.2, "outermost_non-metals'_heights_beyond_those_cations_A": {"O": [1.42, 1.49, 1.52, 1.52, 1.58, 1.6]}, "contacts_from_the_film_to_the_electrode": [{"pair": "O–Ta", "per_nm2": 22.7, "shortest_and_mean_A": [2.09, 2.19]}, {"pair": "Zr–Ta", "per_nm2": 13.9, "shortest_and_mean_A": [2.89, 3.52]}, {"pair": "Hf–Ta", "per_nm2": 13.9, "shortest_and_mean_A": [3.0, 3.54]}], "Bader_charge_of_the_electrode's_nearer_half_e_per_nm2": 5.19, "outermost_non-metals'_mean_Bader_charges_e": {"O": -1.34}, "search": "PET-MAD relaxed 192 structures, and DFT tried 4. In J/m² over the chosen one they had 0.12, 0.11, 0.00, 0.26 in r²SCAN+rVV10, roughly, and -0.16, -0.09, 0.00, 0.11 on PET-MAD."}}, "r²SCAN+rVV10_structure": {"formula": "O96Hf24Zr24Ti30N30Ta10", "cell_A": [[5.245, 0.0, 0.0], [0.005, 15.105, 0.0], [2.303, -1.292, 30.181]], "only_these_atoms_are_printed": "those from 0.7 Å inside the outermost cations' planes to 3.7 Å outside", "atoms_x_y_z_A": "N 0.30 6.16 -3.70; N 0.25 3.12 -3.68; N 2.94 7.65 -3.67; Ti 3.80 0.07 -2.73; Ti 1.13 1.60 -2.69; Ti 1.17 13.65 -2.68; Ti 1.18 7.69 -2.66; Ti 3.70 12.17 -2.62; Ti 3.78 9.16 -2.62; Ti 3.66 3.14 -2.61; Ti 3.82 6.11 -2.60; Ti 1.13 10.68 -2.59; Ti 1.11 4.70 -2.49; O 2.03 0.07 -1.55; O 4.62 1.60 -1.45; O 1.97 12.16 -1.29; O 4.50 13.85 -1.28; O 1.94 3.13 -1.27; O 4.58 4.43 -1.24; Zr 2.79 5.02 -0.11; Hf 0.23 12.49 -0.05; Zr 2.76 10.14 -0.05; Hf 0.27 2.81 0.00; Hf 0.15 7.74 0.02; Zr 3.12 15.06 0.18; Hf 0.22 5.26 17.35; Zr 2.85 2.61 17.35; Hf 0.14 0.06 17.41; Zr 2.77 12.57 17.47; Hf 0.12 10.10 17.53; Zr 2.83 7.74 17.61; O 1.69 6.12 18.87; O 4.25 1.81 18.94; O 1.59 0.46 18.97; O 4.33 14.15 18.98; O 4.34 4.72 19.04; O 1.72 3.26 19.05; Ta 0.82 7.76 20.17; Ta 3.43 9.34 20.18; Ta 3.50 12.49 20.26; Ta 0.84 13.95 20.27; Ta 3.46 6.26 20.27; Ta 3.41 0.36 20.32; Ta 0.81 10.92 20.34; Ta 0.84 4.78 20.34; Ta 0.81 1.84 20.35; Ta 3.46 3.30 20.36"}}, "run_times": ["r²SCAN+rVV10 relaxation of the film's bulk crystal in VASP (12 atoms): 974 s on 32 vCPUs (AMD EPYC).", "r²SCAN+rVV10, PBEsol, LDA, RPBE, TASK band edges of the film's bulk crystal in VASP (12 atoms): 110 s on 32 vCPUs (AMD EPYC).", "HSE06 band edges of the film's bulk crystal in VASP (12 atoms): 2,856 s on 32 vCPUs (AMD EPYC).", "r²SCAN+rVV10 Berry phases and PBEsol optical permittivity of the film's bulk crystal in VASP (12 atoms): 1,084 s on 32 vCPUs (AMD EPYC).", "r²SCAN+rVV10 relaxation of an electrode's bulk crystal in VASP (8 atoms): 752 s on 16 vCPUs (AMD EPYC).", "search for an interface's structure with the learned potential PET-MAD, 4 runs (142 atoms): 716 to 835 s each on 32 vCPUs (AMD EPYC).", "first relaxation of a capacitor with the learned potential PET-MAD, 18 runs (178 to 214 atoms): 16 to 47 s each on 8 vCPUs (AMD EPYC, Intel Xeon).", "r²SCAN+rVV10 relaxation of a capacitor in VASP, with steps from PET-MAD, 20 runs (178 to 214 atoms): 3,230 to 11,493 s each on 32 vCPUs (AMD EPYC, Intel Xeon).", "r²SCAN+rVV10 single point of a capacitor in VASP, with Bader charges by critic2, 3 runs (214 atoms): 2,430 to 3,837 s each on 32 vCPUs (AMD EPYC, Intel Xeon).", "PBEsol, LDA, RPBE single points of a capacitor in VASP, 3 runs (214 atoms): 2,857 to 3,990 s each on 32 vCPUs (AMD EPYC, Intel Xeon).", "PBEsol single point of a capacitor in VASP, 3 runs (214 atoms): 2,085 to 3,898 s each on 32 vCPUs (AMD EPYC, Intel Xeon).", "r²SCAN+rVV10 single point of a capacitor with spin in VASP, 3 runs (214 atoms): 5,281 to 5,934 s each on 32 vCPUs (AMD EPYC, Intel Xeon).", "TASK single point of a capacitor in VASP, 3 runs (214 atoms): 1,863 to 3,317 s each on 32 vCPUs (AMD EPYC, Intel Xeon).", "r²SCAN+rVV10 band edges and Berry phase of a crystal that repeats the film's middle in VASP, 3 runs (12 atoms): 80 to 96 s each on 32 vCPUs (AMD EPYC)."]}